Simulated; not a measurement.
{"formula": "CoSe2", "space_group": "Pnnm", "property": "orbital make-up of the electronic states", "method": {"name": "r²SCAN, with Löwdin's projections of the states", "program": "our DFT code", "known_error": "In our tests on 61 crystals, our DFT code and VASP agreed within 0.05 eV on a centre and 1 point on a share nine times in ten, but another choice of orbitals often changes a share by 10 to 60% of itself, and typically moves a centre by 0.1 eV, or by 0.3 for an early metal's d and 0.7 for a metal's p."}, "notes": ["Our DFT code projects the states on free atoms' orbitals, made orthogonal by Löwdin's method, and our own script averages over energy, so counts and shares are approximate.", "A shell's centre is the mean energy of the middle 80% of its filled states, over all its element's atoms, and its marks are the means around their 10% and 90% points. Its count includes its share of the bonds, so a formally empty shell has one too.", "Energies are from the Fermi level, and states are counted down to −12 eV, or −17 for Se 4p. A shell may have gaps between its marks, so its centre is a mean and needn't be a level. Weight in a distant band can pull a mark far out, and the centre too.", "Densities of states are of both spins, and are converged to about 5%, except beside narrow peaks and in dips. Those at the Fermi level are averaged over about 0.1 eV, so beside a steep edge they take in its tail.", "The rest of the states lies in shells that aren't named, such as most elements' outer s, or in no orbital, as between the atoms. Most metals' empty p shells aren't projected on, so their neighbours' counts and shares take in part of that weight.", "These states are calculated without spin–orbit coupling, which would split Se 4p.", "The remaining notes are on the crystal's structure and ground state.", "Without a U, r²SCAN can turn an insulating sulfide or selenide with moments into a metal, as r²SCAN did GaV₄S₈ in our tests, though most such metals had no gap in HSE06 either.", "r²SCAN can give a metal moments that are too large, or that the real one lacks, and can choose the wrong order."], "values": {"filled_shells": {"Co 3d": {"electrons_per_atom": 7.8, "centre_eV": -2.11, "lower_mark_eV": -4.4, "upper_mark_eV": -1.0}, "Se 4p": {"electrons_per_atom": 4.3, "centre_eV": -4.52, "lower_mark_eV": -7.2, "upper_mark_eV": -1.8}}, "states_at_the_fermi_level_per_eV_per_atom": 0.28, "mean_states_per_eV_per_atom_in_ranges_from_the_fermi_level": {"−1.5 to 0 eV": 0.72, "−0.3 to 0 eV": 0.26, "0 to 0.3 eV": 0.31, "0 to 1.5 eV": 0.55}, "shares_at_the_fermi_level_percent": {"Se 4p": 52, "Co 3d": 42, "the rest": 5}, "states_at_the_fermi_level_per_eV_per_atom_of_its_element": {"Co 3d": 0.36, "Se 4p": 0.22}}, "structure": {"cell": {"a": 4.854, "b": 5.884, "c": 3.656}, "sites": [["Co", "2a", 0, 0, 0], ["Se", "4g", 0.2058, 0.375, 0]], "relaxed_in": "r²SCAN", "starting_structure": "a calculated one from the Materials Project"}, "ground_state": {"method": "r²SCAN", "program": "our DFT code", "energy_above_hull_meV_per_atom": 0, "magnetic_order": "ferromagnetic"}, "notes_on_the_results": {"notes": ["Within 1.5 eV of the Fermi level the density of states, per eV and atom and averaged over about 0.1 eV, is highest (1.78) at −1.25 eV. It stays above half of that from −2.53 to −1.02 eV. Within 1.5 eV of the Fermi level it is lowest (0.25) at −0.35 eV."]}, "run_times": {"this_property": ["Our DFT code, r²SCAN single point with density of states (6 atoms, 480 k-points, 2,772-point k-mesh for the density of states, spin-polarised): 26 s on 16 vCPUs (AMD EPYC)."]}}